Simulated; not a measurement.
{"formula": "YPdCu", "space_group": "P-6m2", "property": "optical response and colour of a metal", "method": {"name": "r²SCAN", "program": "dft", "known_error": "In our tests on 21 metals, its reflectance near 633 nm missed the measured one by 4 percentage points in the median, but by 19 to 28 in copper, TiN and AuAl₂, and in an earlier test by 38 in VN."}, "notes": ["The spectrum is that of independent particles, without local fields or spin–orbit coupling. The free electrons' damping isn't calculated, but taken as 0.1 eV. The transitions between bands are smeared by 0.1 eV, and their lifetimes, which would smooth peaks and dips, are left out.", "A reflectance is a flat surface's at normal incidence, and the colour is that of its mirror reflection in daylight. They and ε are means over polarisations. The film is free-standing and has that mean ε, and the sunlight is AM1.5G. The sphere is far smaller than the wavelength, and a value for a range is a mean over photon energy. The dip is the lowest clear local minimum from 390 to 750 nm, and its place is only rough.", "r²SCAN puts the filled d bands of Cu too high, so any transitions from them begin too low, in a true metal by some tenths of an eV.", "The lowest plasmon is taken as the first energy at which ε₁ rises through zero with an ε₂ under 2, or under 5 if that zero is sharp. The strongest peak of energy loss can lie far higher. Over 8 eV ε₁ often grazes zero, so the plasmon can be many eV wide, and another zero could have counted. Its energy hasn't been tested against measurement."], "structure": {"cell": {"a": 4.314, "c": 3.571}, "sites": [["Y", "1a", 0, 0, 0], ["Pd", "1d", "1/3", "2/3", 0.5], ["Cu", "1f", "2/3", "1/3", 0.5]], "relaxed_in": "r²SCAN", "starting_structure": "a calculated one from the Alexandria database"}, "values": {"unscreened_plasma_energy_of_free_electrons_eV": 5.03, "least_unscreened_plasma_energy_over_polarisations_eV": 4.11, "polarisation_of_plasmon_and_onset": "across c", "lowest_plasmon_eV": 10.12, "interband_onset_eV": null, "reflectance_percent": {"450 nm": 52, "550 nm": 51, "633 nm": 44, "650 nm": 44}, "permittivity_at_633_nm": {"ε1": 0.62, "ε2": 11}, "dip_in_reflectance": {"wavelength_nm": 630, "reflectance_percent": 44}, "interband_ε2": {"0.5 eV": 37, "0.75 eV": 35, "1 eV": 39, "1.25 eV": 21, "1.5 eV": 17, "2 eV": 12, "3 eV": 12, "5 eV": 7.1}, "colour_CIELAB": {"L*": 76, "a*": -4, "b*": -2, "C*": 5}, "sunlight_absorbed_by_an_opaque_piece_percent": 40, "daylight_through_a_10_nm_film_percent": 28, "width_of_hyperbolic_range_eV": 0.0, "absorption_of_a_small_sphere_in_water_um2_per_um3": {"400 to 700 nm": 18, "700 to 1350 nm": 6.5}, "mean_interband_ε2_from_800_to_2500_nm": 30}, "ground_state": {"method": "r²SCAN", "program": "dft", "energy_above_hull_meV_per_atom": 70, "magnetic_order": "none"}, "notes_on_the_results": {"notes": ["The free electrons' plasma energy is 5.03 eV (5.4 across c and 4.1 along c). The plasmon is given for light polarised across c, where the crystal conducts best. That polarisation's ε₁ first rises through zero at 1.87 eV, but with an ε₂ of 8.4 that is too damped to count as a plasmon. The lowest zero that is sharp, or has little loss, is the plasmon at 10.12 eV.", "Up to 8 eV, the mean ε₂ of the transitions between bands has local peaks of 43 at 0.9 eV, 17 at 2.3 eV and 3.3 at 7.2 eV. For light polarised across c, the ε₂ of the transitions between bands is already over 1 at 0.3 eV, the lowest energy that is looked at, so no onset is given. A clear window, in which it stays under 1 just above the plasmon, is looked for only where the plasmon lies under 5 eV.", "At 633 nm, by axis, ε is 3.7 + 10i across c and −5.6 + 14i along c. Depending on the polarisation, it reflects 37% across c and 57% along c, a contrast of 20 points.", "Between 0.5 and 5 eV, a small sphere of it in water absorbs with its most prominent peak at 4.48 eV, where its cross-section for each volume is 80 μm² per μm³ and ε is −2.1 + 4.9i for the polarisation that absorbs most. The sphere's plasmon needs ε₁ near −3.5 and a small ε₂.", "From 1.87 eV to 2.28 eV, ε₁ is negative for one polarisation and positive for another, and that is the widest of several such stretches. But to count as hyperbolic it has to be larger in size than ε₂ in both, and no such range is 0.05 eV wide. Within that stretch it comes nearest at 1.97 eV, where ε is 4.1 + 11i across c and −5.4 + 14i along c."]}, "run_times": {"this_property": ["r²SCAN single point with independent-particle optics (3 atoms, 1,200 k-points, 53 bands, k·p interpolation between the k-points): 51 s on 4 vCPUs (Intel Xeon)."]}}